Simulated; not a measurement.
{"formula": "La7Ni3", "space_group": "P6_3mc", "property": "phonon spectrum", "method": {"name": "harmonic phonons by finite displacements in r²SCAN", "program": "The DFT code for the forces and phonopy 4.13 for the interpolation, with our own scripts for the force constants and sums", "known_error": "In our tests on crystals that r²SCAN makes metals without moments, the entropy at 298 K was typically 2% from the measured one and at worst 13% too low (13 crystals), the highest optical frequency at Γ, without any longitudinal shift, typically 4% and at worst 14% (14), and the zone's boundary wasn't tested."}, "notes": ["The force constants are from frozen waves at 4 distinct wavevectors, on a superlattice that is at least 13 Å across. The softest waves were calculated again with more k-points.", "The electrons are smeared by 0.15 eV, which weakens any anomaly that comes from the Fermi surface.", "The sums over the modes are given whether or not the crystal survives to each temperature, and leave out anharmonicity, thermal expansion and the electrons' part.", "The k-points can move a metal's low modes far: in our tests a denser mesh raised one by half in one metal, and made a large imaginary one real in another.", "An instability that the Fermi surface causes between the calculated wavevectors could be missed, as could a weak one to a uniform strain.", "The Debye temperature is that of a Debye spectrum with the same mean frequency, and can lie far from the usual one, which rests on the sound waves.", "The dispersion's lines are in the reciprocal axes of the conventional cell, and run from Γ up to the wave that doubles the primitive cell. A point with * is interpolated, which is least sure for the lowest branches, and can make a real mode imaginary."], "structure": {"cell": {"a": 10.026, "c": 6.533}, "sites": [["La", "2b", "1/3", "2/3", 0], ["La", "6c", 0.1257, 0.8743, 0.2274], ["La", "6c", 0.4627, 0.5373, 0.546], ["Ni", "6c", 0.1873, 0.8127, 0.7703]], "relaxed_in": "r²SCAN", "starting_structure": "a measured one from the Crystallography Open Database"}, "values": {"has_imaginary_modes": false, "highest_frequency_cm-1": 135, "optical_frequencies_at_gamma_cm-1": [33, 33, 37, 37, 39, 42, 42, 50, 50, 51, 51, 55, 55, 55, 61, 61, 67, 68, 70, 70, 71, 71, 74, 74, 79, 79, 81, 82, 86, 87, 87, 88, 90, 90, 94, 94, 94, 95, 96, 101, 101, 101, 101, 102, 106, 107, 111, 111, 117, 117, 119, 122, 122, 130, 130, 132, 135], "frequencies_at_zone_boundary_cm-1": {"M": [15, 20, 20, 26, 29, 36, 38, 38, 45, 47, 49, 52, 54, 54, 56, 56, 61, 61, 62, 63, 64, 66, 66, 67, 71, 72, 73, 79, 79, 80, 81, 82, 84, 86, 86, 86, 88, 92, 93, 95, 96, 99, 99, 99, 102, 106, 106, 109, 110, 110, 111, 111, 116, 117, 126, 126, 128, 130, 132, 134], "A": [30, 30, 30, 30, 40, 40, 44, 44, 44, 44, 56, 56, 56, 56, 56, 56, 63, 63, 63, 63, 63, 63, 66, 66, 69, 69, 70, 70, 70, 70, 79, 79, 79, 79, 91, 91, 93, 93, 93, 93, 101, 101, 101, 101, 103, 103, 103, 103, 113, 113, 115, 115, 115, 115, 126, 126, 126, 126, 132, 132], "L": [33, 33, 38, 38, 39, 39, 45, 45, 49, 49, 50, 50, 52, 52, 56, 56, 57, 57, 58, 58, 64, 64, 65, 65, 73, 73, 77, 77, 78, 78, 81, 81, 81, 81, 86, 86, 89, 89, 93, 93, 94, 94, 98, 98, 106, 106, 107, 107, 109, 109, 115, 115, 116, 116, 126, 126, 126, 126, 132, 132]}, "dispersion_cm-1": {"(ζ, 0, 0)": {"ζ = 0": [0, 0, 0, 33, 33, 37, 37, 39, 42, 42, 50, 50, 51, 51, 55, 55, 55, 61, 61, 67, 68, 70, 70, 71, 71, 74, 74, 79, 79, 81, 82, 86, 87, 87, 88, 90, 90, 94, 94, 94, 95, 96, 101, 101, 101, 101, 102, 106, 107, 111, 111, 117, 117, 119, 122, 122, 130, 130, 132, 135], "ζ = 1/4*": [8, 11, 24, 28, 32, 35, 38, 39, 42, 44, 48, 50, 52, 53, 54, 56, 57, 61, 64, 66, 67, 67, 69, 71, 73, 74, 75, 76, 76, 79, 81, 84, 85, 86, 87, 90, 91, 92, 93, 95, 97, 98, 99, 100, 101, 103, 105, 106, 107, 111, 113, 115, 115, 119, 124, 124, 130, 131, 132, 134], "ζ = 1/2": [15, 20, 20, 26, 29, 36, 38, 38, 45, 47, 49, 52, 54, 54, 56, 56, 61, 61, 62, 63, 64, 66, 66, 67, 71, 72, 73, 79, 79, 80, 81, 82, 84, 86, 86, 86, 88, 92, 93, 95, 96, 99, 99, 99, 102, 106, 106, 109, 110, 110, 111, 111, 116, 117, 126, 126, 128, 130, 132, 134]}, "(ζ, ζ, 0)": {"ζ = 0": [0, 0, 0, 33, 33, 37, 37, 39, 42, 42, 50, 50, 51, 51, 55, 55, 55, 61, 61, 67, 68, 70, 70, 71, 71, 74, 74, 79, 79, 81, 82, 86, 87, 87, 88, 90, 90, 94, 94, 94, 95, 96, 101, 101, 101, 101, 102, 106, 107, 111, 111, 117, 117, 119, 122, 122, 130, 130, 132, 135], "ζ = 1/3*": [21, 21, 22, 23, 32, 33, 33, 43, 45, 45, 49, 49, 55, 55, 55, 58, 61, 61, 63, 64, 65, 65, 69, 69, 69, 72, 72, 73, 78, 79, 79, 81, 81, 85, 85, 88, 90, 93, 93, 96, 96, 97, 99, 103, 104, 104, 108, 108, 108, 111, 111, 115, 115, 116, 126, 128, 128, 129, 133, 133], "ζ = 1/2": [15, 20, 20, 26, 29, 36, 38, 38, 45, 47, 49, 52, 54, 54, 56, 56, 61, 61, 62, 63, 64, 66, 66, 67, 71, 72, 73, 79, 79, 80, 81, 82, 84, 86, 86, 86, 88, 92, 93, 95, 96, 99, 99, 99, 102, 106, 106, 109, 110, 110, 111, 111, 116, 117, 126, 126, 128, 130, 132, 134]}, "(0, 0, ζ)": {"ζ = 0": [0, 0, 0, 33, 33, 37, 37, 39, 42, 42, 50, 50, 51, 51, 55, 55, 55, 61, 61, 67, 68, 70, 70, 71, 71, 74, 74, 79, 79, 81, 82, 86, 87, 87, 88, 90, 90, 94, 94, 94, 95, 96, 101, 101, 101, 101, 102, 106, 107, 111, 111, 117, 117, 119, 122, 122, 130, 130, 132, 135], "ζ = 1/4*": [14, 14, 34, 38, 39, 39, 40, 41, 41, 47, 47, 50, 52, 52, 53, 53, 57, 57, 62, 62, 67, 67, 71, 71, 73, 74, 74, 74, 77, 79, 80, 80, 82, 82, 86, 90, 90, 94, 94, 96, 98, 99, 102, 102, 102, 103, 106, 106, 109, 109, 110, 117, 117, 117, 123, 123, 128, 128, 133, 133], "ζ = 1/2": [30, 30, 30, 30, 40, 40, 44, 44, 44, 44, 56, 56, 56, 56, 56, 56, 63, 63, 63, 63, 63, 63, 66, 66, 69, 69, 70, 70, 70, 70, 79, 79, 79, 79, 91, 91, 93, 93, 93, 93, 101, 101, 101, 101, 103, 103, 103, 103, 113, 113, 115, 115, 115, 115, 126, 126, 126, 126, 132, 132]}}, "density_of_states": {"bin_width_cm-1": 10, "percent_of_modes": [0, 1, 3, 6, 9, 11, 10, 11, 10, 11, 10, 8, 6, 4]}, "mean_frequency_cm-1": 79, "mean_frequency_by_element_cm-1": {"La": 72, "Ni": 96}, "debye_temperature_of_the_mean_frequency_K": 152, "widest_gap_cm-1": 0, "zero_point_energy_meV_per_atom": 14.8, "vibrational_free_energy_meV_per_atom": {"50 K": 13, "100 K": 3, "200 K": -33, "298 K": -80, "600 K": -270, "1000 K": -583}, "vibrational_entropy_J_per_K_mol_atoms": {"50 K": 11.6, "100 K": 25.3, "200 K": 41.5, "298 K": 51.2, "600 K": 68.5, "1000 K": 81.2}, "isochoric_heat_capacity_J_per_K_mol_atoms": {"50 K": 16.3, "100 K": 22.1, "200 K": 24.2, "298 K": 24.6, "600 K": 24.9, "1000 K": 24.9}, "isochoric_specific_heat_at_298_K_J_per_g_K": 0.214, "mean_on_site_force_constant_N_per_m": {"La": 49, "Ni": 35}, "rms_displacement_along_one_axis_at_298_K_Å": {"La": 0.148, "Ni": 0.157}, "rms_displacement_along_one_axis_at_0_K_Å": {"La": 0.046, "Ni": 0.059}, "rms_displacement_by_axis_at_298_K_Å": {"La": {"c": 0.142, "perpendicular to c": 0.151}, "Ni": {"c": 0.168, "perpendicular to c": 0.152}}}, "ground_state": {"method": "r²SCAN", "program": "dft", "energy_above_hull_meV_per_atom": 0, "magnetic_order": "none"}, "notes_on_the_results": {"notes": ["The zone's boundary is listed only where a wave doubles the cell. The softest mode there has 89% of its kinetic energy on La and 11% on Ni, and moves the atoms mostly perpendicular to c. La moves furthest.", "The spectrum has no gap wider than 6 cm⁻¹."]}, "run_times": {"this_property": ["r²SCAN single point, 57 runs: from 87 s (20 atoms, 288 k-points) to 17 min (40 atoms, 144 k-points) on 16 vCPUs, summing to 6.8 h.", "r²SCAN single point, 17 runs (40 atoms, 288 k-points): 11 to 20 min each on 32 vCPUs (Intel Xeon), summing to 4.0 h.", "phonopy, phonon spectrum and thermal properties from given force constants (20 atoms): 2 s on 4 vCPUs (Intel Xeon).", "phonopy, phonon density of states from given force constants (20 atoms): 3 s on 4 vCPUs (AMD EPYC).", "phonopy, phonon dispersion from given force constants (20 atoms): 3 s on 4 vCPUs (AMD EPYC).", "Together these used 237 vCPU-hours."]}}